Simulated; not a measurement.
{"formula": "AlN", "space_group": "P6_3mc", "property": "barrier to an ion's migration", "of": {"ion": "Al", "charge": 3, "mechanism": "vacancy", "path": "the easiest"}, "method": {"name": "r²SCAN in a supercell, on paths from nudged elastic bands in the learned potential PET-MAD", "program": "The DFT code, with UPET 0.3.1 and ASE 3.30 for the paths"}, "notes": ["The barrier is the least energy, above the lowest form of one isolated vacancy, at which the hops that were found join into an endless path. The energy to make the vacancy, its binding to other defects, and zero-point motion are left out.", "The supercell has 72 atoms and repeats every 9.3 Å, with the crystal's lattice held. The vacancy is made by removing Al³⁺, against a uniform background charge, so no polaron goes with it. A real vacancy may take a lower charge than that.", "The potential's own values come from structures that the learned potential PET-MAD relaxed and DFT didn't. The potential was trained on r²SCAN, and has no notion of charge.", "Within one search, any second potential only recalculates the energies, with no atom moved, and its figures aren't given here.", "Fixed settings of the search for hops, unless a run says otherwise: BFGS relaxes the defect's forms to 0.015 eV/Å or for 150 steps, whichever comes first. A band starts with 5 to 9 images between its ends, and has springs of 1 eV/Å² and the improved tangent. FIRE moves it to 0.3 eV/Å or for 25 steps, and then, with its top image climbing and looser limits for the others, to 0.04 eV/Å or for 80 steps. A band that passes a resting place is split there. A top image that hasn't settled is then moved on its own, by BFGS. A hop is given up if its ends relax to other places, if over 0.12 eV/Å is left on its top image, or if an atom jumps over 2.2 Å between images. In a larger cell BFGS relaxes each form and saddle to 0.01 eV/Å or for 110 steps, with a saddle kept from moving along its band. Any band still running 120 minutes into the search is stopped, and so is any relaxation at 180 minutes.", "Fixed settings of DFT's correction of a hop: it takes up to 10 quasi-Newton steps, which start from the potential's force constants and move no atom over 0.2 Å. They end once the next is predicted to change the energy by under 0.02 eV, or 0.06 after the last that is allowed, and that change is added. A saddle whose first forces reach 0.15 eV/Å (rms) is also tested by a step off it.", "The remaining notes are on the crystal's structure and ground state.", "The gap in r²SCAN is typically 20 to 30% too narrow, by our tests."], "caution": "Some of these results are doubtful; see the notes after them.", "values": {"barrier_eV": 2.45, "path_crosses_the_crystal": "in all three directions", "hops_calculated_in_DFT": [{"between": "two Al sites", "length_Å": 3.11, "direction": "along a", "saddle_above_the_lowest_form_eV": 2.45}], "neighbours_of_the_moving_ion": {"at_the_limiting_saddle": "1 N at 1.76 Å, 4 more N at 2.14 to 2.25 Å and 2 Al at 2.53 to 2.67 Å", "nearest_other_atom_there": "N at 2.90 Å", "nearest_N_there_had_they_not_moved": "1.54 Å", "nearest_N_when_it_is_on_its_lattice_site": "4 at 1.89 Å"}, "by_the_learned_potential_alone": {"barrier_without_size_correction_eV": null, "energies_along_the_limiting_hop_without_size_correction_eV": [0.0, 1.19, 1.32, 1.5, 1.33, 1.19, 0.0], "limiting_hop_bows_by_Å": 0.5}}, "structure": {"cell": {"a": 3.107, "c": 4.978}, "sites": [["Al", "2b", "1/3", "2/3", 0], ["N", "2b", "1/3", "2/3", 0.3816]], "relaxed_in": "r²SCAN", "starting_structure": "a measured one from the Crystallography Open Database"}, "ground_state": {"method": "r²SCAN", "program": "dft", "energy_above_hull_meV_per_atom": 0, "magnetic_order": "none"}, "notes_on_the_results": {"notes": ["The barrier in all three directions came out 0.12 eV below that of the easiest path, which can't be so. The two calculations differ in their size corrections or in the hops that they took to DFT, and both are that unsure.", "The barrier isn't corrected for the strain between the defect and its periodic copies, which is often worth 0.1 eV. The potential's correction, from a cell of 216 atoms (13.6 Å), wasn't applied, since the potential is too far from r²SCAN here. By a sum over point charges, the charge's interaction with its copies makes the barrier too high by about 2.2 eV divided by the static permittivity, which wasn't calculated.", "On the potential's vacancy and saddle, r²SCAN found forces of 1.25 eV/Å (rms). Relaxing them in r²SCAN moved atoms by up to 0.59 Å. That took 2 steps for the vacancy and 4 steps for the saddle.", "Joining hops into one network in all three directions takes 2.33 eV with a size correction, by a calculation that rests partly on structures which only the potential relaxed.", "The potential's own barrier has no value, since the top of a hop that may decide the barrier changes from 1.50 to 2.14 eV between supercells of 72 and 216 atoms. Taken as they stand, its energies give 1.50 eV in this supercell.", "The search follows a limited number of forms and hops, and can miss a lower path. Of 3 candidate hops, 2 were followed to a saddle.", "The remaining notes are on the crystal's structure and ground state.", "Only estimates put some other structures of this formula higher, so one may still be lower. They rest partly on a stored DFT result in the DFT code's r²SCAN, and partly on structures that a learned potential relaxed, and DFT didn't."]}, "run_times": {"this_property": ["The learned potential PET-MAD, relaxations and nudged elastic bands for a vacancy's hops (71 atoms, at least 2 paths, minima and saddles relaxed again with 215 atoms): 2.1 min on 16 vCPUs (AMD EPYC).", "The learned potential PET-MAD, finite-difference Hessian to precondition DFT's steps, 2 runs (71 atoms): 45 to 48 s each on 4 vCPUs (AMD EPYC).", "r²SCAN single point, 9 runs (71 atoms, 1 k-point, charged cell): 12 to 43 s each on 4 vCPUs, summing to 3.9 min.", "Together these used 56 vCPU-minutes."]}}